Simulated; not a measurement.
{"formula": "Cs2Y2USe6", "space_group": "C2/m", "property": "band gap", "method": {"name": "HSE06, without phonons or spin–orbit coupling", "program": "dft", "known_error": "We have no test on such magnets, and in our tests on four magnetic dioxides of actinides HSE06 missed the measured gap by 0.3 eV on average."}, "notes": ["Whether the gap is direct is judged in the zone of the magnetic cell, which is twice as large as the crystal's primitive cell and folds its bands.", "Spin–orbit coupling, which is left out, splits a partly filled f shell, and may change this gap markedly.", "The remaining notes are on the crystal's structure and ground state.", "A partly filled 5f shell has several states in r²SCAN, and a calculation can end in one that is up to 0.1 eV per atom above the lowest, with another gap and another ranking of the magnetic orders.", "The ground state's moments on uranium are the spins alone, without the orbital moments that spin–orbit coupling brings. The real moments on uranium, and their order, may be quite different, or they may vanish.", "r²SCAN puts the filled 5f levels of uranium too high and the empty ones too low, so the real gap may be much wider than r²SCAN's.", "r²SCAN+rVV10 can choose the wrong magnetic order, or give one to a crystal that really has none."], "caution": "The crystal's structure or ground state is in some doubt; see the notes after the results.", "structure": {"cell": {"a": 7.19, "b": 12.467, "c": 8.833, "beta": 105.95}, "sites": [["Cs", "4g", 0, 0.1677, 0], ["Y", "4h", 0, 0.3332, 0.5], ["U", "2c", 0, 0, 0.5], ["Se", "4i", 0.2685, 0, 0.3154], ["Se", "8j", 0.2279, 0.165, 0.685]], "relaxed_in": "r²SCAN+rVV10", "starting_structure": "a calculated one from the Alexandria database"}, "values": {"band_gap_eV": 2.53, "gap_type": "indirect", "least_direct_gap_eV": 2.72, "band_gap_with_spin_orbit_eV": null}, "ground_state": {"method": "r²SCAN+rVV10", "program": "dft", "energy_above_hull_meV_per_atom": 0, "band_gap_eV": 0.84, "band_gap_with_spin_orbit_eV": 0.81, "magnetic_order": "antiferromagnetic", "kind_of_order_is_decided_in_this_method": false}, "notes_on_the_results": {"notes": ["HSE06 with spin–orbit coupling isn't set up here for magnets. The change that the coupling makes in r²SCAN+rVV10 would leave a gap of 2.50 eV, but what it does to this partly filled shell there needn't hold in HSE06.", "The remaining notes are on the crystal's structure and ground state.", "The magnetic order is undecided, since the lowest states are too close to rank with confidence. The spins lie 7.2 Å or more apart and hardly couple, so they would be paramagnetic at all but the lowest temperatures.", "The gap depends on the order: in r²SCAN+rVV10 and on the same k-points, another state, with a net moment of 2.0 μB per formula unit, has a gap that is 0.07 eV narrower."]}, "run_times": {"this_property": ["HSE06 single point with band energies, 2 runs (22 atoms, 12 k-points, bands at 9 k-points, spin-polarised): 20 to 74 min each on 32 vCPUs (AMD EPYC).", "PBEsol+U single point, with its SCF unconverged (22 atoms, 4 k-points, spin-polarised): 51 s on 4 vCPUs (AMD EPYC).", "PBEsol+U single point, 2 runs (22 atoms, 4 k-points, spin-polarised): 13 s to 4.2 min each on 4 vCPUs (AMD EPYC).", "PBEsol+U search for the lowest filling of the orbitals (22 atoms, 4 k-points, spin-polarised, light settings): 3.3 min on 4 vCPUs (AMD EPYC).", "Together these used 51 vCPU-hours."]}}